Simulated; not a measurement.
{"formula": "Zn4OS3", "space_group": "P-43m", "property": "band gap under pressure", "method": {"name": "r²SCAN, from cells of slightly less and more volume with the shape and atoms relaxed, at 0 K", "program": "dft", "known_error": "In our tests of r²SCAN on nine mostly stiff crystals without moments, the gap's dE/d ln V was on average 1.0 eV from the measured one and its dE/dP 7 meV per GPa, though a soft crystal's error per GPa can be many times that."}, "notes": ["The remaining notes are on the crystal's structure and ground state.", "The gap of an oxide of Zn, Cd, In or tetravalent Sn in r²SCAN is often half the real one."], "structure": {"cell": {"a": 5.178}, "sites": [["Zn", "4e", 0.2276, 0.2276, 0.2276], ["O", "1a", 0, 0, 0], ["S", "3c", 0, 0.5, 0.5]], "relaxed_in": "r²SCAN", "starting_structure": "a calculated one from the Open Quantum Materials Database"}, "values": {"gap_slope_with_pressure_meV_per_GPa": 19.5, "gap_slope_with_log_volume_eV": -1.78, "least_direct_gap_slope_with_log_volume_eV": -1.78, "hydrostatic_bulk_modulus_GPa": 91.2}, "ground_state": {"method": "r²SCAN", "program": "dft", "energy_above_hull_meV_per_atom": 79, "band_gap_eV": 1.54, "magnetic_order": "none"}, "notes_on_the_results": {"notes": ["With 2% less and more volume (steps of 0.02 in ln V), and the shape and atoms relaxed, the pressure changes by +1.90 and −1.74 GPa, which is a bulk modulus of 91.2 GPa.", "The r²SCAN gap changes by +33 meV when squeezed and by −38 meV when stretched, so dE/d ln V is −1.78 eV and dE/dP is 19.5 meV per GPa.", "The gap stays direct, so the least direct gap has nearly the same slope."]}, "run_times": {"this_property": ["r²SCAN relaxation in a fixed cell, 3 runs (8 atoms, 7×7×7 k-mesh): from 7 s (1 step) to 10 s (3 steps) on 4 vCPUs (AMD EPYC), summing to 26 s.", "r²SCAN single point with band energies, 3 runs (8 atoms, bands at 14 k-points): from 5 s (5×5×5 k-mesh) to 6 s (54 k-points) on 4 vCPUs (AMD EPYC), summing to 17 s.", "Together these used 2.9 vCPU-minutes."]}}